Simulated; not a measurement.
{"formula": "EuHfRh2", "space_group": "P4/mmm", "property": "Bader charges", "method": {"name": "r²SCAN, with Bader's analysis of the density", "program": "our DFT code", "known_error": "In our tests on over 100 crystals, our DFT code's and VASP's mean charges of an element differed by 0.01 e in the median, and by about 0.3 e at most, in perchlorates, where our DFT code's match a calculation with all the electrons."}, "notes": ["A Bader charge is not an oxidation state: in a salt it's usually smaller, and in an alloy it also counts how the atoms share the space.", "Our own script averages the atoms' charges, and gives any maximum of the density on a bond between two like atoms of a non-metal or metalloid to those atoms.", "Electrons between the atoms, as in an electride, count as an atom's unless the density has a maximum there.", "The values leave out spin–orbit coupling.", "The remaining notes are on the crystal's structure and ground state.", "r²SCAN puts Eu's filled 4f levels too high, which narrows the gap of a compound of divalent Eu or closes it, and its volume can be 5% too small.", "r²SCAN can choose the wrong magnetic order in a metal."], "caution": "The crystal's structure or ground state is in some doubt; see the notes after the results.", "values": {"mean_charges_e": {"Eu": 1.14, "Hf": 1.68, "Rh": -1.41}, "mean_basin_volumes_Å3": {"Eu": 18.6, "Hf": 12.9, "Rh": 22.8}}, "structure": {"cell": {"a": 3.257, "c": 7.27}, "sites": [["Eu", "1a", 0, 0, 0], ["Hf", "1b", 0, 0, 0.5], ["Rh", "2h", 0.5, 0.5, 0.2927]], "relaxed_in": "r²SCAN", "starting_structure": "a calculated one from the Alexandria database"}, "ground_state": {"method": "r²SCAN", "program": "our DFT code", "energy_above_hull_meV_per_atom": 0, "magnetic_order": "ferromagnetic"}, "notes_on_the_results": {"notes": ["The remaining notes are on the crystal's structure and ground state.", "Spin–orbit coupling takes the ground state's density of states at the Fermi level from 0.56 to 0.74 per eV per atom. So large a change may come from a sharp peak, and is then unreliable."]}, "run_times": {"this_property": ["Our DFT code, r²SCAN single point with Bader charges (4 atoms, 3,200 k-points, spin-polarised): 60 s on 4 vCPUs (AMD EPYC)."]}}